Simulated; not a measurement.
{"formula": "MnV2Br6", "space_group": "C2/m", "property": "one free layer's structure and bands, and the energy to peel it off the crystal", "method": {"name": "r²SCAN+U+rVV10 (U = 1.7 eV on Mn and 1 eV on V), with HSE06 for the gap that is marked so", "program": "dft", "known_error": "Layers with moments or a Hubbard U are all but untested against measurement, and in our tests of r²SCAN+rVV10 on others its exfoliation energies lay within the wide scatter of measurements for three crystals and 35% under the one measurement for a fourth, the gaps of 11 monolayers were on average a fifth narrower than tunnelling spectra give on a substrate (which itself narrows them), and the ionisation energies of three dichalcogenides were within 0.15 eV of the usual values on a substrate, so that with the narrow gaps their affinities came out 0.4 to 0.6 eV too large, while wide-gap BN's ionisation energy was 1.5 eV too small. Those tests were all without HSE06."}, "notes": ["The gap is called direct or indirect in the zone of the layer's magnetic cell.", "X lies along the layer's a, and Y along its b.", "The layer's gap and levels depend on the Hubbard U, and on the program: in our tests on three such layers, two programs' gaps differed by 0.03 to 0.5 eV.", "The layer's values leave out spin–orbit coupling.", "The free layer keeps the order of spins that it has within the crystal, and no other was tried.", "The shortest contact between the crystal's layers is Br–Br.", "The layer was relaxed with about 14 Å of vacuum between its images, keeping its symmetry, and wasn't tested for distortions or unstable vibrations. Its cell is converged to about 0.3% by its stress, with any steps made between relaxations in fixed cells.", "The space group and the ground state are the bulk crystal's, as are the sizes of the errors in the later notes, though their warnings about the method hold for the layer too.", "The remaining notes are on the crystal's structure and ground state.", "In our tests on five chlorides and bromides, the gap in r²SCAN with a U was up to 1.5 eV too narrow.", "r²SCAN+U+rVV10 can choose the wrong magnetic order, or give one to a crystal that really has none."], "caution": "Some of these results are doubtful; see the notes after them.", "values": {"exfoliation_energy_meV_per_Å2": 13.2, "exfoliation_energy_meV_per_atom": 55, "layer_band_gap_eV": 2.92, "layer_gap_is_direct": null, "layer_least_direct_gap_eV": 2.92, "layer_least_direct_gap_at": "Γ", "layer_band_gap_hse06_eV": 3.67, "layer_ionisation_energy_eV": 5.97, "layer_electron_affinity_eV": 3.05, "layer_magnetic_order": "antiferromagnetic", "layer_thickness_between_outermost_nuclei_Å": 3.04, "layer_strain_when_freed_percent": 0.0, "layer_spacing_in_the_crystal_Å": 6.23, "shortest_contact_between_layers_Å": 3.85}, "structure": {"free_layer": {"layer_group_in_its_standard_setting": "c2/m11", "cell": {"a": 3.826, "b": 19.657, "gamma": 90.0}, "columns": ["element", "x", "y", "height_Å", "moment_within_its_sphere_μB"], "atoms": [["Mn", 0.0, 0.0, 0.0, 4.55], ["Mn", 0.5, 0.5, 0.0, -4.55], ["V", 0.0, 0.6677, -0.003, 2.58], ["V", 0.5, 0.1677, -0.003, -2.58], ["V", 0.0, 0.3323, 0.003, 2.58], ["V", 0.5, 0.8323, 0.003, -2.58], ["Br", 0.0, 0.5569, -1.522, -0.05], ["Br", 0.5, 0.0569, -1.522, 0.05], ["Br", 0.0, 0.8863, -1.502, 0.03], ["Br", 0.5, 0.3863, -1.502, -0.03], ["Br", 0.0, 0.2216, -1.501, 0.0], ["Br", 0.5, 0.7216, -1.501, 0.0], ["Br", 0.0, 0.7784, 1.501, 0.0], ["Br", 0.5, 0.2784, 1.501, 0.0], ["Br", 0.0, 0.1137, 1.502, 0.03], ["Br", 0.5, 0.6137, 1.502, -0.03], ["Br", 0.0, 0.4431, 1.522, -0.05], ["Br", 0.5, 0.9431, 1.522, 0.05]], "relaxed_in": "r²SCAN+U+rVV10 (U = 1.7 eV on Mn and 1 eV on V)"}, "bulk_crystal": {"cell": {"a": 14.03, "b": 3.826, "c": 9.072, "beta": 105.92}, "sites": [["Mn", "2a", 0, 0, 0], ["V", "4i", 0.3322, 0, 0.6649], ["Br", "4i", 0.0328, 0, 0.3064], ["Br", "4i", 0.3025, 0, 0.364], ["Br", "4i", 0.3614, 0, 0.9665]], "relaxed_in": "r²SCAN+U+rVV10 (U = 1.7 eV on Mn and 1 eV on V)", "starting_structure": "a calculated one from the Alexandria database"}}, "ground_state": {"method": "r²SCAN+U+rVV10", "program": "dft", "energy_above_hull_meV_per_atom": 0, "magnetic_order": "antiferromagnetic"}, "notes_on_the_results": {"notes": ["The layer's gap comes out indirect, with its valence top at Γ and its conduction bottom at Y, but by under 0.1 eV, too little for the method to settle.", "In HSE06, by the DFT code, at the same positions and without spin–orbit coupling, the layer's gap is 3.67 eV. The crystal's gap in HSE06 is 3.58 eV.", "The cell given is the layer's magnetic one, with 2 times the area of its chemical cell."]}, "run_times": {"this_property": ["r²SCAN+U+rVV10 single point, 9 runs (18 atoms, spin-polarised): from 8 s to 31 s (both of those: 60 k-points) on 16 vCPUs, summing to 2.3 min.", "r²SCAN+U+rVV10 relaxation in a fixed cell, 3 runs (18 atoms, 12 k-points, spin-polarised, cell with vacuum, 4 steps): 13 to 21 s each on 16 vCPUs, summing to 54 s.", "r²SCAN+U+rVV10 single point with band energies, 2 runs (18 atoms, 12 k-points, spin-polarised, cell with vacuum): 34 s (bands at 48 k-points) and 91 s (bands at 30 k-points) on 16 vCPUs.", "HSE06 single point with band energies (18 atoms, 5 k-points, bands at 3 k-points, spin-polarised, cell with vacuum): 83 s on 32 vCPUs (Intel Xeon).", "HSE06 single point with band energies (18 atoms, 24 k-points, bands at 4 k-points, spin-polarised): 36 s on 16 vCPUs (AMD EPYC).", "Together these used 2.3 vCPU-hours."]}}